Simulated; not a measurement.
{"formula": "KZnF3", "space_group": "Pm-3m", "property": "spin–orbit splittings at the band edges", "method": {"name": "r²SCAN with spin–orbit coupling", "program": "dft", "known_error": "In our tests on 11 semiconductors with no atom heavier than tellurium, r²SCAN's split-off energies were typically 5% under the measured ones (in Carrier and Wei, arXiv:cond-mat/0403409), while its gaps are usually too narrow, and its spin splittings have had only one test against measurement (Sakano et al., arXiv:1205.3005)."}, "notes": ["The bands, and so the gap, were made self-consistent with spin–orbit coupling, with no atom moved.", "The crystal has an inversion, which with time reversal keeps every level twofold, so no band's spins are split.", "The remaining notes are on the crystal's structure and ground state.", "The gap of a halide in r²SCAN is typically 25 to 35% too narrow, by our tests."], "structure": {"cell": {"a": 4.046}, "sites": [["K", "1a", 0, 0, 0], ["Zn", "1b", 0.5, 0.5, 0.5], ["F", "3c", 0, 0.5, 0.5]], "relaxed_in": "r²SCAN", "starting_structure": "a measured one from the Crystallography Open Database"}, "values": {"r²SCAN_gap_without_the_coupling_eV": 4.64, "r²SCAN_gap_with_the_coupling_eV": 4.63, "valence_top_at": "R", "conduction_bottom_at": "Γ", "valence_spin_splitting_meV": 0, "valence_spin_splitting_coefficient_α_eV_Å": 0, "conduction_spin_splitting_meV": 0, "conduction_spin_splitting_coefficient_α_eV_Å": 0}, "ground_state": {"method": "r²SCAN", "program": "dft", "energy_above_hull_meV_per_atom": 0, "magnetic_order": "none"}, "notes_on_the_results": {"notes": ["Without the coupling, neither edge is a threefold level that lies clear of the other bands, so no split-off energy is given."]}, "run_times": {"this_property": ["r²SCAN+SOC single point with band energies (5 atoms, 128 k-points, with a search for the band edges over many further k-points): 7 s on 4 vCPUs (AMD EPYC)."]}}